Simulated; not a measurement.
{"formula": "C8H14CdCl2N6O2", "space_group": "P-1", "property": "Bader charges", "method": {"name": "r²SCAN+rVV10, with Bader's analysis of the density", "program": "our DFT code", "known_error": "In our tests on over 100 crystals, our DFT code's and VASP's mean charges of an element differed by 0.01 e in the median, and by about 0.3 e at most, in perchlorates, where our DFT code's match a calculation with all the electrons."}, "notes": ["Sites are numbered by element in the order of the structure's list, and are given only where an element's atoms differ by 0.05 e or more.", "A Bader charge is not an oxidation state: in a salt it's usually smaller, and in an alloy it also counts how the atoms share the space.", "Our own script averages the atoms' charges, and gives any maximum of the density on a bond between two like atoms of a non-metal or metalloid to those atoms.", "The remaining notes are on the crystal's structure and ground state.", "In a crystal of molecules, the gap in r²SCAN+rVV10 was typically 35 to 45% narrower than by G₀W₀ in our tests."], "values": {"mean_charges_e": {"Cd": 1.2, "C": 0.97, "O": -1.27, "N": -1.31, "H": 0.2, "Cl": -0.69}, "charges_of_unlike_sites_e": {"C1": 0.33, "C2": 1.73, "C3": 0.3, "C4": 1.52, "C5": 0.31, "C6": 1.52, "C7": 1.72, "C8": 0.3, "N1": -1.3, "N2": -1.34, "N3": -1.3, "N4": -1.34, "N5": -1.29, "N6": -1.3, "H1": 0.06, "H2": 0.05, "H3": 0.09, "H4": 0.07, "H5": 0.49, "H6": 0.09, "H7": 0.52, "H8": 0.52, "H9": 0.07, "H10": 0.1, "H11": 0.49, "H12": 0.11, "H13": 0.11, "H14": 0.09}, "mean_basin_volumes_Å3": {"Cd": 18.3, "C": 7.0, "O": 18.3, "N": 14.2, "H": 5.0, "Cl": 31.6}}, "structure": {"cell": {"a": 7.147, "b": 8.407, "c": 12.171, "alpha": 71.71, "beta": 79.45, "gamma": 73.71}, "sites": [["Cd", "2i", 0.2387, 0.276, 0.2228], ["C", "2i", 0.0406, 0.8131, 0.1656], ["C", "2i", 0.0338, 0.2498, 0.0074], ["C", "2i", 0.2158, 0.3161, 0.52], ["C", "2i", 0.2914, 0.8964, 0.3792], ["C", "2i", 0.2937, 0.1863, 0.8773], ["C", "2i", 0.3553, 0.209, 0.9828], ["C", "2i", 0.4278, 0.0391, 0.6272], ["C", "2i", 0.4337, 0.7318, 0.4364], ["O", "2i", 0.1204, 0.911, 0.3676], ["O", "2i", 0.4767, 0.8097, 0.9971], ["N", "2i", 0.0847, 0.2041, 0.9085], ["N", "2i", 0.1473, 0.7127, 0.9425], ["N", "2i", 0.1915, 0.2518, 0.0548], ["N", "2i", 0.3011, 0.9416, 0.6491], ["N", "2i", 0.387, 0.0264, 0.3407], ["N", "2i", 0.3922, 0.2073, 0.5716], ["H", "2i", 0.0464, 0.7095, 0.2468], ["H", "2i", 0.018, 0.0632, 0.8148], ["H", "2i", 0.1211, 0.2381, 0.5148], ["H", "2i", 0.1359, 0.4044, 0.5715], ["H", "2i", 0.1707, 0.6694, 0.871], ["H", "2i", 0.1889, 0.8083, 0.1226], ["H", "2i", 0.1583, 0.99, 0.6335], ["H", "2i", 0.2659, 0.7153, 0.9762], ["H", "2i", 0.2574, 0.3908, 0.4322], ["H", "2i", 0.3231, 0.2899, 0.8001], ["H", "2i", 0.3462, 0.8136, 0.6893], ["H", "2i", 0.3786, 0.6772, 0.5266], ["H", "2i", 0.3677, 0.0599, 0.8646], ["H", "2i", 0.458, 0.6362, 0.3879], ["Cl", "2i", 0.0974, 0.61, 0.7001], ["Cl", "2i", 0.455, 0.4584, 0.2177]], "relaxed_in": "r²SCAN+rVV10", "starting_structure": "a measured one from the Crystallography Open Database"}, "ground_state": {"method": "r²SCAN+rVV10", "program": "our DFT code", "energy_above_hull_meV_per_atom": 132, "magnetic_order": "none"}, "notes_on_the_results": {"notes": ["The remaining notes are on the crystal's structure and ground state.", "Its volume ends 7% smaller than in the measured structure from which it began. The calculation leaves out thermal and zero-point expansion."]}, "run_times": {"this_property": ["Our DFT code, r²SCAN+rVV10 single point with Bader charges (66 atoms, 72 k-points): 1.9 min on 16 vCPUs (Intel Xeon)."]}}